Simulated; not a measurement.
{"formula": "Dy2S3", "space_group": "Pnma", "property": "relaxed structure and ground state", "method": {"name": "LAK", "program": "VASP 6.6.1", "in_general": "The crystal is relaxed with density functional theory in VASP, a plane-wave PAW code, using LAK, a meta-GGA functional, with spin. DFT starts from a learned potential's guess (PET-MAD or PET-OMat) where that lies near the starting structure, and from the starting structure too where the guess goes far. A few collinear magnetic orders are tried wherever a moment survives, and the relaxation keeps the starting symmetry unless such an order lowers it. All this is at 0 K, for perfectly ordered crystals, without zero-point energy, spin–orbit coupling, a Hubbard U or long-range dispersion forces. VASP gives the energies, forces and stresses, and our own optimiser moves the atoms and the cell, with the stress corrected for the finite cutoff.", "caveats": ["Holding 4f in the core can leave false steps in formation energy against La and Lu, which keep it in the valence. We haven't measured them in LAK. A frozen 4f shell overstates the lanthanides' contraction. In our r²SCAN tests against measured cells, insulators' volumes were typically 2% too large with Pr or Nd and 1 to 2% too small with Dy to Tm, against 0.5% too large with Y, La or Lu.", "Our PAW files hold the 4f electrons of Dy in the core, as those of a trivalent ion, so its 4f moments and levels are left out unless a method treats that shell by name."]}, "notes": ["Dy is calculated as trivalent, with its 4f electrons held in the core, so their moment and levels are left out.", "Holding 4f in the core can leave false steps in formation energy against La and Lu, which keep it in the valence. We haven't measured them in LAK. A frozen 4f shell overstates the lanthanides' contraction. In our r²SCAN tests against measured cells, insulators' volumes were typically 2% too large with Pr or Nd and 1 to 2% too small with Dy to Tm, against 0.5% too large with Y, La or Lu."], "values": {"volume_Å3_per_atom": 22.17, "density_g_per_cm3": 6.31, "formation_energy_eV_per_atom": -2.326, "band_gap_eV": 1.41, "least_direct_gap_eV": 1.46, "magnetic_order_without_4f_moments": "none"}, "structure": {"cell": {"a": 7.406, "b": 3.903, "c": 15.338}, "sites": [["Dy", "4c", 0.1398, 0.25, 0.2054], ["Dy", "4c", 0.2661, 0.25, 0.9576], ["S", "4c", 0.0144, 0.25, 0.3938], ["S", "4c", 0.1533, 0.25, 0.7814], ["S", "4c", 0.3772, 0.25, 0.5685]], "relaxed_in": "LAK", "starting_structure": "a measured one from the Crystallography Open Database", "before_relaxation": {"space_group": "Pnma", "cell": {"a": 7.284, "b": 3.881, "c": 15.143}, "sites": [["Dy", "4c", 0.1406, 0.25, 0.2043], ["Dy", "4c", 0.2669, 0.25, 0.9571], ["S", "4c", 0.0093, 0.25, 0.3921], ["S", "4c", 0.1499, 0.25, 0.7816], ["S", "4c", 0.3754, 0.25, 0.567]]}}, "measured": ["Measured at an unlisted temperature: a = 7.284 Å, b = 3.881 Å and c = 15.143 Å (Meetsma et al., Acta Crystallographica C, 1991; COD 2000171). The relaxed volume is 3.6% larger. In the measured cell, the relaxed fractional coordinates put every atom within 0.05 Å of its measured place."], "notes_on_the_results": {"notes": ["Relaxed Dy₂S₃: space group Pnma, 20 atoms in the primitive cell, 22.17 Å³ per atom, 6.31 g/cm³", "Neighbours: Dy1 has 8 S at 2.74 to 3.16 Å. Dy2 has 7 S at 2.72 to 2.93 Å. S1 has 5 Dy at 2.72 to 3.16 Å. S2 has 5 Dy (2 at 2.74, 1 at 2.83 and 2 at 2.93 Å). S3 has 5 Dy (2 at 2.80, 2 at 2.87 and 1 at 2.91 Å). The shortest Dy–Dy distance is 3.90 Å.", "Formation energy: −2.326 eV per atom, from hcp Dy (space group P6_3/mmc, with weak ferromagnetic 5d moments in LAK) and orthorhombic S₈ (space group Fddd).", "Magnetism: no moments survive from a start with parallel spins. Dy's 4f moment is left out, since its 4f electrons are held in the core.", "Band gap (LAK): 1.41 eV, indirect, from a point near k = (0.42, 0, 0) to Γ. The least direct gap is 1.46 eV, at Γ. Here k is in the reciprocal axes of the conventional cell."]}, "run_times": {"this_calculation": ["The learned potential PET-OMat, first guess at the structure, which DFT may not use (20 atoms): 9 s on 4 vCPUs (Intel Xeon).", "VASP, LAK single point, 2 runs (20 atoms): 5.7 min (12 k-points, spin-polarised, light settings) and 6.9 min (40 k-points) on 4 vCPUs (AMD EPYC).", "The learned potential PET-OMat, finite-difference Hessian to precondition DFT's relaxation (20 atoms): 14 s on 4 vCPUs (AMD EPYC).", "VASP, LAK relaxation (20 atoms, 12 k-points, 4 steps): 2.7 min on 16 vCPUs (AMD EPYC).", "VASP, LAK single point with band energies (20 atoms, 24 k-points, bands at 59 k-points): 5.8 min on 16 vCPUs (AMD EPYC).", "Together these used 3.1 vCPU-hours."]}}